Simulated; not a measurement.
{"formula": "CaBiNiO5", "space_group": "P2_1/c", "property": "electric field gradients and quadrupole couplings", "method": {"name": "r²SCAN+U (U = 2.4 eV on Ni)", "program": "our DFT code", "known_error": "In our tests on 74 crystals, none a known magnet or with a U, 83 quadrupole couplings lay typically 10% from the measured ones, but small ones can be far off, and in four salts with nearly degenerate d orbitals Fe's Mössbauer splittings were mostly 1.6 to 3 times too large."}, "notes": ["The gradients are for atoms at rest. Vzz is the tensor's principal value of largest size. A coupling is the size of eQVzz/h, for the isotope's tabulated quadrupole moment Q (Stone, IAEA, INDC(NDS)-0833, 2021, and for Bi arXiv:2503.19488). A site's number counts its element's sites in the structure's order. The gradients are calculated with harder PAW data than usual, which can change the gradients at elements other than Bi by about a tenth.", "Spin–orbit coupling is left out, which can move the gradients at and beside Bi. In our tests it moved some heavy elements' by next to nothing, and Bi's in Bi₂Se₃ by over half.", "The gradient at Ni is less sure than the known error says. In our repeats of gradients over 0.3 × 10²¹ V/m² that passed our other checks, our DFT code's and VASP's sizes differed by over a quarter at 17 of 48 sites of Ni and 12 of 44 of Ir, against 4% of all others.", "The gradients are those of the magnetic state, whose order, uneven filling of the orbitals or slight distortion can give a site a gradient or an asymmetry that the structure's symmetry forbids. Where it makes a site's atoms differ, the largest is given. An NQR line leaves out the hyperfine field of that order, which would split it.", "The remaining notes are on the crystal's structure and ground state.", "In our tests on oxides, the gap in r²SCAN with a U missed measured ones by 0.5 eV on average, and was about as often too wide as too narrow.", "r²SCAN+U can choose the wrong magnetic order, or give one to a crystal that really has none."], "caution": "Some of these results are doubtful; see the notes after them.", "values": {"sites": {"Ca": {"Vzz_1e21_V_per_m2": -4.21, "asymmetry": 0.94, "isotope": "43Ca", "quadrupole_coupling_size_MHz": 4.15, "highest_NQR_line_MHz": 0.804}, "Bi": {"Vzz_1e21_V_per_m2": 22.9, "asymmetry": 0.83, "Vzz_axis": "at 89° to its shortest bond (to O)", "isotope": "209Bi", "quadrupole_coupling_size_MHz": 233, "highest_NQR_line_MHz": 36.6}, "Ni": {"Vzz_1e21_V_per_m2": -13.6, "asymmetry": 0.28, "isotope": "61Ni", "quadrupole_coupling_size_MHz": 53.3, "highest_NQR_line_MHz": 27.0}, "O1": {"Vzz_1e21_V_per_m2": 9.65, "asymmetry": 0.54, "isotope": "17O", "quadrupole_coupling_size_MHz": 5.97, "highest_NQR_line_MHz": 1.7}, "O2": {"Vzz_1e21_V_per_m2": 7.9, "asymmetry": 0.74, "isotope": "17O", "quadrupole_coupling_size_MHz": 4.89, "highest_NQR_line_MHz": 1.35}, "O3": {"Vzz_1e21_V_per_m2": -9.13, "asymmetry": 0.6, "isotope": "17O", "quadrupole_coupling_size_MHz": 5.65, "highest_NQR_line_MHz": 1.6}, "O4": {"Vzz_1e21_V_per_m2": 7.86, "asymmetry": 0.73, "isotope": "17O", "quadrupole_coupling_size_MHz": 4.86, "highest_NQR_line_MHz": 1.35}, "O5": {"Vzz_1e21_V_per_m2": 9.02, "asymmetry": 0.56, "isotope": "17O", "quadrupole_coupling_size_MHz": 5.59, "highest_NQR_line_MHz": 1.59}}}, "structure": {"cell": {"a": 5.838, "b": 10.392, "c": 8.296, "beta": 106.45}, "sites": [["Ca", "4e", 0.0258, 0.1005, 0.1802], ["Bi", "4e", 0.4948, 0.1012, 0.8452], ["Ni", "4e", 0.4038, 0.6161, 0.0673], ["O", "4e", 0.2286, 0.7228, 0.5236], ["O", "4e", 0.2424, 0.5243, 0.1885], ["O", "4e", 0.2821, 0.0448, 0.0116], ["O", "4e", 0.3494, 0.5466, 0.851], ["O", "4e", 0.3351, 0.2192, 0.3185]], "relaxed_in": "r²SCAN+U (U = 2.4 eV on Ni)", "starting_structure": "a calculated one from the Materials Project"}, "ground_state": {"method": "r²SCAN+U", "program": "our DFT code", "energy_above_hull_meV_per_atom": 156, "magnetic_order": "antiferromagnetic"}, "notes_on_the_results": {"notes": ["By Löwdin's projections, Bi's p orbital along the axis of Vzz holds 0.56 electrons, and the two across it 0.56 each on average. These counts move charge from anions to cations, so they compare only between sites with like neighbours, and to about 0.03 electron. In our tests an imbalance of under 0.2 electron followed the gradient poorly.", "Where the asymmetry is near 1, Vzz's sign and axis say little.", "The remaining notes are on the crystal's structure and ground state.", "The electrons with a U may settle in several states, and this is the lowest that a search found in this cell."]}, "run_times": {"this_property": ["Our DFT code, r²SCAN+U single point with electric field gradients (32 atoms, 90 k-points, spin-polarised, 800 eV cutoff): 5.4 min on 16 vCPUs (AMD EPYC).", "Our DFT code, r²SCAN+U single point (32 atoms, 90 k-points, spin-polarised): 62 s on 16 vCPUs (AMD EPYC).", "Together these used 1.7 vCPU-hours."]}}